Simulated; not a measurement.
{"formula": "NaSbO3", "space_group": "Fd-3m", "property": "phonon spectrum", "method": {"name": "harmonic phonons by finite displacements in r²SCAN", "program": "The DFT code for the forces and phonopy 4.13 for the interpolation, with our own scripts for the force constants and sums", "known_error": "In our tests of r²SCAN on insulators without moments, the highest optical frequency at Γ, without any longitudinal shift, was typically 1.3% from the measured one (91 crystals) and the entropy at 298 K 1.2% (62), with nine in ten within about 6 and 4%, but one soft polar mode was 30% too low."}, "notes": ["The force constants are from frozen waves at 3 distinct wavevectors, on a superlattice that is at least 14 Å across.", "The LO–TO splitting is from Born charges and ε∞ found by perturbation theory with r²SCAN.", "The sums over the modes are given whether or not the crystal survives to each temperature, and leave out anharmonicity and thermal expansion.", "An instability between the calculated wavevectors could be missed, as could a weak one to a uniform strain.", "The Debye temperature is that of a Debye spectrum with the same mean frequency, and can lie far from the usual one, which rests on the sound waves.", "The dispersion's lines are in the reciprocal axes of the conventional cell, and run from Γ up to the wave that doubles the primitive cell. A point with * is interpolated, which is least sure for the lowest branches, and can make a real mode imaginary. At ζ = 0 the longitudinal modes have their shift for that direction.", "The values leave out spin–orbit coupling.", "The remaining notes are on the crystal's structure and ground state.", "A real form can lie above another if it is made at high pressure or temperature. DFT can also misrank two forms, as r²SCAN puts rutile above anatase, and hcp Co above bcc.", "The gap in r²SCAN is typically 20 to 30% too narrow, by our tests."], "caution": "The crystal's structure or ground state is in some doubt; see the notes after the results.", "values": {"has_imaginary_modes": false, "highest_frequency_cm-1": 843, "optical_frequencies_at_gamma_cm-1": [118, 118, 118, 120, 120, 122, 122, 122, 157, 157, 157, 159, 159, 159, 178, 178, 198, 198, 198, 217, 224, 224, 224, 274, 274, 274, 278, 278, 278, 327, 327, 327, 340, 344, 344, 441, 441, 441, 448, 448, 448, 468, 476, 476, 490, 613, 613, 613, 694, 694, 694, 763, 763, 763, 822, 822, 822], "frequencies_at_zone_boundary_cm-1": {"X": [63, 63, 118, 118, 120, 120, 123, 123, 141, 141, 154, 154, 161, 161, 164, 164, 165, 165, 178, 178, 183, 183, 202, 202, 234, 234, 258, 258, 288, 288, 294, 294, 312, 312, 331, 331, 408, 408, 415, 415, 418, 418, 452, 452, 478, 478, 507, 507, 630, 630, 667, 667, 706, 706, 746, 746, 814, 814, 840, 840], "L": [77, 77, 109, 109, 120, 121, 128, 128, 134, 134, 143, 143, 147, 152, 152, 163, 168, 171, 171, 189, 189, 198, 215, 218, 218, 243, 275, 275, 278, 280, 280, 280, 316, 317, 317, 329, 405, 405, 408, 408, 434, 434, 451, 472, 476, 476, 484, 513, 613, 654, 654, 687, 687, 735, 735, 762, 782, 831, 831, 840]}, "dispersion_cm-1": {"(ζ, 0, 0)": {"ζ = 0": [0, 0, 0, 118, 118, 118, 120, 120, 122, 122, 128, 157, 157, 159, 159, 159, 163, 178, 178, 198, 198, 198, 217, 224, 224, 273, 274, 274, 274, 278, 278, 278, 327, 327, 328, 340, 344, 344, 441, 441, 448, 448, 448, 468, 476, 476, 490, 511, 613, 613, 613, 694, 694, 763, 763, 763, 798, 822, 822, 822], "ζ = 1/2*": [62, 62, 104, 115, 119, 119, 120, 127, 127, 130, 132, 132, 144, 155, 155, 163, 168, 170, 178, 197, 197, 206, 213, 213, 219, 252, 270, 271, 283, 285, 285, 294, 294, 324, 329, 329, 373, 383, 422, 422, 437, 453, 453, 457, 470, 486, 490, 512, 618, 618, 647, 686, 686, 748, 753, 753, 805, 820, 832, 832], "ζ = 1": [63, 63, 118, 118, 120, 120, 123, 123, 141, 141, 154, 154, 161, 161, 164, 164, 165, 165, 178, 178, 183, 183, 202, 202, 234, 234, 258, 258, 288, 288, 294, 294, 312, 312, 331, 331, 408, 408, 415, 415, 418, 418, 452, 452, 478, 478, 507, 507, 630, 630, 667, 667, 706, 706, 746, 746, 814, 814, 840, 840]}, "(ζ, ζ, 0)": {"ζ = 0": [0, 0, 0, 118, 118, 118, 120, 120, 122, 122, 128, 157, 157, 159, 159, 159, 163, 178, 178, 198, 198, 198, 217, 224, 224, 273, 274, 274, 274, 278, 278, 278, 327, 327, 328, 340, 344, 344, 441, 441, 448, 448, 448, 468, 476, 476, 490, 511, 613, 613, 613, 694, 694, 763, 763, 763, 798, 822, 822, 822], "ζ = 1/2*": [76, 91, 108, 116, 120, 121, 123, 126, 132, 133, 135, 141, 145, 151, 151, 166, 167, 176, 178, 182, 188, 198, 213, 217, 219, 255, 265, 265, 271, 290, 291, 297, 302, 308, 325, 331, 391, 398, 418, 425, 431, 436, 437, 472, 476, 483, 484, 513, 621, 632, 654, 692, 699, 717, 740, 756, 798, 825, 832, 841], "ζ = 1": [63, 63, 118, 118, 120, 120, 123, 123, 141, 141, 154, 154, 161, 161, 164, 164, 165, 165, 178, 178, 183, 183, 202, 202, 234, 234, 258, 258, 288, 288, 294, 294, 312, 312, 331, 331, 408, 408, 415, 415, 418, 418, 452, 452, 478, 478, 507, 507, 630, 630, 667, 667, 706, 706, 746, 746, 814, 814, 840, 840]}, "(ζ, ζ, ζ)": {"ζ = 0": [0, 0, 0, 118, 118, 118, 120, 120, 122, 122, 128, 157, 157, 159, 159, 159, 163, 178, 178, 198, 198, 198, 217, 224, 224, 273, 274, 274, 274, 278, 278, 278, 327, 327, 328, 340, 344, 344, 441, 441, 448, 448, 448, 468, 476, 476, 490, 511, 613, 613, 613, 694, 694, 763, 763, 763, 798, 822, 822, 822], "ζ = 1/4*": [52, 52, 96, 117, 117, 118, 121, 121, 128, 128, 139, 143, 149, 149, 153, 153, 166, 179, 179, 197, 197, 209, 209, 220, 220, 261, 274, 274, 276, 279, 282, 282, 313, 313, 328, 330, 374, 374, 430, 430, 442, 442, 449, 469, 476, 476, 487, 512, 613, 630, 630, 693, 693, 749, 749, 763, 788, 827, 827, 833], "ζ = 1/2": [77, 77, 109, 109, 120, 121, 128, 128, 134, 134, 143, 143, 147, 152, 152, 163, 168, 171, 171, 189, 189, 198, 215, 218, 218, 243, 275, 275, 278, 280, 280, 280, 316, 317, 317, 329, 405, 405, 408, 408, 434, 434, 451, 472, 476, 476, 484, 513, 613, 654, 654, 687, 687, 735, 735, 762, 782, 831, 831, 840]}}, "density_of_states": {"bin_width_cm-1": 50, "percent_of_modes": [0, 3, 18, 15, 6, 11, 7, 2, 10, 7, 2, 0, 4, 4, 4, 2, 6]}, "mean_frequency_cm-1": 352, "mean_frequency_by_element_cm-1": {"Na": 148, "Sb": 248, "O": 455}, "debye_temperature_of_the_mean_frequency_K": 676, "widest_gap_cm-1": 100, "branch_groups": [{"branches": 48, "range_cm-1": [0, 513], "kinetic_energy_percent": {"O": 51, "Na": 25, "Sb": 24}}, {"branches": 8, "range_cm-1": [613, 763], "kinetic_energy_percent": {"O": 97}}, {"branches": 4, "range_cm-1": [782, 843], "kinetic_energy_percent": {"O": 96}}], "zero_point_energy_meV_per_atom": 65.5, "vibrational_free_energy_meV_per_atom": {"50 K": 65, "100 K": 64, "200 K": 54, "298 K": 37, "600 K": -53, "1000 K": -227}, "vibrational_entropy_J_per_K_mol_atoms": {"50 K": 1.1, "100 K": 5.1, "200 K": 13.5, "298 K": 20.5, "600 K": 35.5, "1000 K": 47.6}, "isochoric_heat_capacity_J_per_K_mol_atoms": {"50 K": 3.1, "100 K": 8.7, "200 K": 15.6, "298 K": 19.2, "600 K": 23.1, "1000 K": 24.2}, "isochoric_specific_heat_at_298_K_J_per_g_K": 0.498, "mean_on_site_force_constant_N_per_m": {"Na": 32, "Sb": 607, "O": 241}, "rms_displacement_along_one_axis_at_298_K_Å": {"Na": 0.131, "Sb": 0.054, "O": 0.084}, "rms_displacement_along_one_axis_at_0_K_Å": {"Na": 0.072, "Sb": 0.028, "O": 0.056}}, "structure": {"origin_choice": 2, "cell": {"a": 10.261}, "sites": [["Na", "16c", 0, 0, 0], ["Sb", "16d", 0.5, 0.5, 0.5], ["O", "48f", 0.4236, 0.125, 0.125]], "relaxed_in": "r²SCAN", "starting_structure": "a calculated one from the Materials Project"}, "ground_state": {"method": "r²SCAN", "program": "dft", "energy_above_hull_meV_per_atom": 40, "magnetic_order": "none"}, "notes_on_the_results": {"notes": ["The optical frequencies at Γ are without the shift of the longitudinal modes, which takes none above the highest.", "The zone's boundary is listed only where a wave doubles the cell. The softest mode there has 50% of its kinetic energy on O and 44% on Sb. O moves furthest.", "The remaining notes are on the crystal's structure and ground state.", "The crystal lies 40 meV per atom above another structure of this formula, a measured one (COD 9005220) in space group R-3."]}, "run_times": {"this_property": ["r²SCAN single point (20 atoms, 128 k-points): 15 s on 4 vCPUs (Intel Xeon).", "r²SCAN single point, 18 runs: from 16 s (20 atoms, 128 k-points) to 64 s (40 atoms, 64 k-points) on 16 vCPUs (Intel Xeon), summing to 10 min.", "r²SCAN DFPT permittivity and Born charges with their ground state (20 atoms, 4×4×4 k-mesh, further k-points of its own for the field's response): 11 s on 16 vCPUs (Intel Xeon).", "phonopy, phonon spectrum and thermal properties from given force constants (20 atoms): 3 s on 4 vCPUs (AMD EPYC).", "phonopy, phonon density of states from given force constants (20 atoms): 2 s on 4 vCPUs (AMD EPYC).", "phonopy, phonon dispersion from given force constants (20 atoms): 1 s on 4 vCPUs (AMD EPYC).", "Together these used 2.8 vCPU-hours."]}}